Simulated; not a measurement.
{"title": "P(SiH₃)₃(g) → P(SiH₃)₂* + SiH₃*, at an adatom and the nearest rest atom (bare Ge and bare Ge) on Ge(111)-2×2 with adatoms", "sort": "dissociative adsorption", "process": "epitaxy on Ge from the vapour, or its doping, pretreatment or contamination", "equation": "P(SiH₃)₃(g) → P(SiH₃)₂* + SiH₃*", "surface": "Ge(111)-2×2 with adatoms: one adatom over a second-layer atom (the T4 site) and one rest atom in each 2×2 unit, as a model of the clean face's larger reconstruction. It is clean. The site is an adatom and the nearest rest atom (Ge and Ge), which are bare. In the equation, * marks a group on the surface.", "molecules": ["trisilylphosphine"], "series": [{"series": "dissociative adsorption, as the reaction changes (crystal: Ge; face: (111)-2×2 with adatoms; cover of the other sites: none; at an adatom and the nearest rest atom (bare Ge and bare Ge))", "what_changes": "the reaction", "here": "P(SiH₃)₃(g) → P(SiH₃)₂* + SiH₃*"}, {"series": "dissociative adsorption, as the crystal changes (reaction: P(SiH₃)₃(g) → P(SiH₃)₂* + SiH₃*; face: (111)-2×2 with adatoms; cover of the other sites: none; site: an adatom and the nearest rest atom)", "what_changes": "the crystal", "here": "Ge, at an adatom and the nearest rest atom (bare Ge and bare Ge)"}], "method": {"slab": "The slab has 8 atomic layers, and was built at the bulk's r²SCAN+rVV10 lattice constants. Its lowest two layers are held, as is the underside's ending of H. The top's reconstruction and cover were chosen, and weren't tested against others. For this record DFT relaxed all but the 36 held atoms of the slab's 111 (Ge₉₉H₁₂), in a periodic cell of 13.86 by 13.86 Å at 60° (1.66 nm²) that is 32.5 Å high.", "dft": "Plane-wave PAW DFT in our DFT code, with a cutoff of 510 eV (around which the plane waves fade out), a 2×2 mesh of k-points shifted from Γ by 0.5 and 0.5 of a step, Gaussian smearing of 0.02 eV and a dipole correction. Each gas is one molecule in a box, at the same cutoff. Structures were converged on r²SCAN+rVV10's own forces, to 0.03 eV/Å unless a doubt says otherwise, by our optimiser, in which a learned potential only chooses the next point. Each energy is then a single point with a search for lower electronic states, magnetic ones included. The values in HSE06-D3(BJ), rev-vdW-DF2 and RPBE are such single points on r²SCAN+rVV10's structures, and not those methods' own minima or saddles. RPBE has no dispersion term, so can put a state that dispersion binds, as it does a large adsorbed molecule, far too high.", "search": "Paths were searched with the potential PET-MAD (PET-MAD-S 1.6, learned from r²SCAN without spin), with D3(BJ) added. From 4 choices of reacting atoms it relaxed 110 poses with the bonds half made, tried to climb from 18 of them to saddles, and drove the bonds from 10 other starts, and found 18 paths, repeats included. The choices were of these sorts: P(SiH₃)₂ goes to the Ge adatom and SiH₃ to the Ge rest atom; P(SiH₃)₂ goes to the Ge rest atom and SiH₃ to the Ge adatom. 4 of the lowest paths were then tried in DFT. The record gives one that runs downhill from the gas if there is one, and otherwise the lowest, preferring those without side reactions. Each saddle has a negative curvature in DFT, and was followed down on both sides. A lower path, or another reaction altogether, may exist. Any barrier between the gas and the path's start wasn't searched for in DFT.", "zero_point_terms": "They are harmonic, from the vibrations of 16 atoms at and around the reacting bonds, with all the others held. Each is for r²SCAN+rVV10's own states, and needn't suit a method whose value is between others. None is given for a value whose free molecule isn't wholly among those atoms.", "warnings": "The optimiser's points go through the program's interface for dynamics, which can warn of a trajectory's energy whenever the search jumps to an unrelated structure. A real change of electronic state at a given structure shows against its single point, and is then listed as a doubt."}, "known_errors": ["This sort of step missed our check against measurements. Against 3 measured activation energies of hydrides' and HCl's sticking on Si(001) and Ge(001), with zero-point terms added and the lowest of our mechanisms for each, r²SCAN+rVV10 was off by 0.33 eV on average (98% of their mean size), and too low in each. On the same structures the error was 0.26 eV (77%) in HSE06-D3(BJ), 0.21 eV (62%) in rev-vdW-DF2, 0.19 eV (57%) in RPBE. An apparent activation energy of sticking is only a rough measure of the saddle's energy from the gas.", "In 94 random steps of this kind, a second search with two to four times the tries found a path more than 0.1 eV lower, or one with no barrier, in 6, where barriers averaged 1.0 eV. Six slower ones hadn't ended, and neither search can find a mechanism that wasn't among its routes.", "On our structures, mostly of non-metals, VASP's single points repeated 133 of r²SCAN+rVV10's barriers to 0.008 eV on average (1% of their mean size), and 159 reaction energies to 0.012 eV (1%). A finer k-mesh moved such values by under 0.01 eV on average (under 1%), and by 0.17 eV at most.", "Energies are electronic ones, extrapolated to no smearing, with no zero-point, thermal or entropy terms and no spin–orbit coupling. They hold for this slab and coverage, and the slab's size wasn't varied for this case."], "reacting_bonds": {"site_and_mechanism": "P(SiH₃)₂ goes to the Ge adatom and SiH₃ to the Ge rest atom", "bonds_to_form": ["P112–Ge110", "Si113–Ge3"], "bonds_to_break": ["P112–Si113"]}, "outcome": "One saddle was found on the path.", "values": [{"quantity": "barrier", "definition": "The energy of the saddle less that of the adsorbed complex. The path itself starts 0.13 eV above the latter, and no barrier between those two was calculated. In RPBE, another of the path's saddles or minima gives a larger value, which is the one given.", "eV": {"r²SCAN+rVV10": 0.28, "HSE06-D3(BJ)": 0.42, "rev-vdW-DF2": 0.32, "RPBE": 0.34}, "agreement": "The slab's 3 methods with dispersion span 0.14 eV, or 50% of r²SCAN+rVV10's value.", "zero_point_term_to_add_eV": {"r²SCAN+rVV10": 0.0}}, {"quantity": "saddle's energy from the gas", "definition": "The energy of the saddle less that of the reactants apart. It's negative where the saddle lies below the gas's level.", "eV": {"r²SCAN+rVV10": -0.4, "HSE06-D3(BJ)": -0.71, "rev-vdW-DF2": -0.26, "RPBE": 0.45}, "agreement": "The slab's 3 methods with dispersion agree on the sign, and span 0.45 eV, or 112% of r²SCAN+rVV10's value. RPBE, without dispersion, has the opposite sign to r²SCAN+rVV10."}, {"quantity": "reverse barrier", "definition": "The energy of the saddle less that of the path's end.", "eV": {"r²SCAN+rVV10": 1.1, "HSE06-D3(BJ)": 1.15, "rev-vdW-DF2": 0.94, "RPBE": 0.9}, "agreement": "The slab's 3 methods with dispersion span 0.21 eV, or 19% of r²SCAN+rVV10's value.", "zero_point_term_to_add_eV": {"r²SCAN+rVV10": 0.01}}, {"quantity": "largest rise", "definition": "Each method's own largest rise from one state to a later one, between the reactants and the products, among the states that it calculated. In r²SCAN+rVV10 it's from the adsorbed complex to the saddle.", "eV": {"r²SCAN+rVV10": 0.28, "HSE06-D3(BJ)": 0.42, "rev-vdW-DF2": 0.32, "RPBE": 0.58}, "agreement": "The slab's 3 methods with dispersion span 0.14 eV, or 50% of r²SCAN+rVV10's value.", "zero_point_term_to_add_eV": {"r²SCAN+rVV10": 0.0}}, {"quantity": "adsorption energy", "definition": "The energy of the adsorbed complex less that of the reactants apart. It's negative where the gas binds, before it reacts. Only places near the reacting sites were searched.", "eV": {"r²SCAN+rVV10": -0.68, "HSE06-D3(BJ)": -1.14, "rev-vdW-DF2": -0.58, "RPBE": 0.58}, "agreement": "The slab's 3 methods with dispersion agree on the sign, and span 0.56 eV, or 82% of r²SCAN+rVV10's value. RPBE, without dispersion, has the opposite sign to r²SCAN+rVV10."}, {"quantity": "reaction energy", "definition": "The energy of the path's end less that of the reactants apart. It's negative where the step releases energy. The product is the minimum in which this path ends, and may not be the lowest.", "eV": {"r²SCAN+rVV10": -1.5, "HSE06-D3(BJ)": -1.86, "rev-vdW-DF2": -1.2, "RPBE": -0.45}, "agreement": "The slab's 3 methods with dispersion agree on the sign, and span 0.66 eV, or 44% of r²SCAN+rVV10's value. RPBE, without dispersion, has the same sign as r²SCAN+rVV10."}], "rate_constants": {"about": "log₁₀ of rates in s⁻¹ over one saddle at one site, by harmonic transition-state theory. Each takes its method's energies, and r²SCAN+rVV10's quantum vibrations of the atoms that the zero-point terms cover, with those under 50 cm⁻¹ raised to that. The spread is that of the methods with dispersion. It isn't the whole error, since tunnelling, other paths, anharmonic motion and the other atoms' entropy are left out. None is given where a barrier is too low for the theory, or from a molecule that the method binds by under 3kT. They haven't been checked against measurements, and aren't rates of growth or etching.", "tables": [{"of": "From the adsorbed complex over the saddle. The molecule can desorb instead, so this doesn't rank gases by how readily they react. In RPBE another saddle or minimum gives a larger rise, so there the step is probably slower.", "rates": [{"celsius": 300, "log10_per_second": {"r²SCAN+rVV10": 9.6, "HSE06-D3(BJ)": 8.3, "rev-vdW-DF2": 9.3, "RPBE": null}, "spread_in_decades": 1.3}, {"celsius": 400, "log10_per_second": {"r²SCAN+rVV10": 10.0, "HSE06-D3(BJ)": 8.9, "rev-vdW-DF2": 9.7, "RPBE": null}, "spread_in_decades": 1.1}, {"celsius": 500, "log10_per_second": {"r²SCAN+rVV10": 10.2, "HSE06-D3(BJ)": 9.3, "rev-vdW-DF2": 10.0, "RPBE": null}, "spread_in_decades": 0.9}]}, {"of": "Backwards from the path's end over the saddle.", "rates": [{"celsius": 300, "log10_per_second": {"r²SCAN+rVV10": 2.0, "HSE06-D3(BJ)": 1.5, "rev-vdW-DF2": 3.4, "RPBE": 3.7}, "spread_in_decades": 1.9}, {"celsius": 400, "log10_per_second": {"r²SCAN+rVV10": 3.4, "HSE06-D3(BJ)": 3.0, "rev-vdW-DF2": 4.6, "RPBE": 4.9}, "spread_in_decades": 1.6}, {"celsius": 500, "log10_per_second": {"r²SCAN+rVV10": 4.5, "HSE06-D3(BJ)": 4.2, "rev-vdW-DF2": 5.5, "RPBE": 5.7}, "spread_in_decades": 1.3}]}]}, "states": {"about": "All of these are r²SCAN+rVV10's, unless a key names another method. An atom's number is its place in the cell, and a bonded neighbour is any atom within about 1.3 times the sum of the covalent radii, which at a saddle can be a mere contact. Energies count from the surface before the step, with any arriving gas far away. An imaginary wavenumber is from DFT's curvature along a direction that the optimiser's model gave, so its size is a lower limit. Stiff vibrations are the harmonic ones above 1300 cm⁻¹, of the atoms around the reacting bonds alone. Bader's charges are left out where their basins were doubtful, and on a slab with covalent bonds between like atoms, where their signs can mislead. Löwdin's are on another scale, and are too positive by the electrons that their orbitals miss, as their mean shows. A slab's gap and edges are those of the whole thin slab at its k-points, surface states and underside included, so they aren't the material's own. Those points omit Γ, so they can overstate even the slab's gap, and serve only to compare states. Where a molecule has no bound empty level, its LUMO is a state of its box. The dipole is the whole cell's, and is positive where its positive end is on top.", "in_order": [{"state": "the surface before the step", "is": "a minimum", "bonded_neighbours_Å": {"Ge3": "Ge14 2.48, Ge17 2.48, Ge15 2.48", "Ge110": "Ge16 2.59, Ge2 2.62, Ge4 2.63, Ge6 2.63"}, "loewdin_charges_e": {"Ge3": -0.09, "Ge110": 0.11, "mean of all atoms": 0.03}, "gap_eV": {"r²SCAN+rVV10": 0.6, "HSE06-D3(BJ)": 0.87}, "band_edges_from_the_vacuum_eV": {"r²SCAN+rVV10": {"highest_filled": -4.81, "lowest_empty": -4.21}, "HSE06-D3(BJ)": {"highest_filled": -4.88, "lowest_empty": -4.0}}, "dipole_e_Å": -0.27}, {"state": "the arriving gas", "is": "a molecule of Si₃PH₉", "lengths_Å": {"P112–Si113": 2.25}, "stiff_vibrations_per_cm": [2203, 2218, 2226], "bonded_neighbours_Å": {"P112": "Si113 2.25, Si121 2.25, Si117 2.25", "Si113": "H116 1.48, H114 1.48, H115 1.49, P112 2.25"}, "loewdin_charges_e": {"P112": -0.25, "Si113": 0.53, "mean of all atoms": 0.05}, "homo_lumo_gap_eV": {"r²SCAN+rVV10": 5.89, "HSE06-D3(BJ)": 6.32}}, {"state": "the adsorbed complex", "is": "a minimum off the path, the lowest that was found with the gas whole, which may lie at another site", "energy_eV": -0.68, "lengths_Å": {"P112–Si113": 2.27, "P112–Ge3": 2.43, "H114–Ge110": 2.91}, "stiff_vibrations_per_cm": [2202, 2221, 2251], "bonded_neighbours_Å": {"Ge3": "P112 2.43, Ge15 2.44, Ge14 2.44, Ge17 2.45", "Ge110": "Ge4 2.69, Ge6 2.71, Ge2 2.73, Ge16 3.04", "P112": "Si121 2.27, Si117 2.27, Si113 2.27, Ge3 2.43", "Si113": "H116 1.48, H114 1.48, H115 1.49, P112 2.27", "H114": "Si113 1.48"}, "loewdin_charges_e": {"Ge3": 0.08, "Ge110": -0.02, "P112": -0.05, "Si113": 0.54, "H114": -0.05, "mean of all atoms": 0.03}, "gap_eV": {"r²SCAN+rVV10": 0.26, "HSE06-D3(BJ)": 0.47}, "dipole_e_Å": 0.41, "other_bonds_since_the_reactants": "Ge3–P112 formed"}, {"state": "the path's start", "is": "a minimum", "energy_eV": -0.56, "lengths_Å": {"P112–Ge110": 2.6, "Si113–Ge3": 4.19, "P112–Si113": 2.25}, "stiff_vibrations_per_cm": [2211, 2240, 2257], "bonded_neighbours_Å": {"Ge3": "Ge15 2.48, Ge17 2.48, Ge14 2.48", "Ge110": "Ge2 2.59, Ge4 2.62, Ge6 2.63, Ge16 2.70, P112 2.60", "P112": "Si117 2.25, Si113 2.25, Si121 2.25, Ge110 2.60", "Si113": "H116 1.48, H114 1.48, H115 1.48, P112 2.25"}, "loewdin_charges_e": {"Ge3": -0.14, "Ge110": 0.01, "P112": -0.1, "Si113": 0.54, "mean of all atoms": 0.03}, "gap_eV": {"r²SCAN+rVV10": 0.56, "HSE06-D3(BJ)": 0.83}, "dipole_e_Å": 0.57}, {"state": "the saddle", "is": "a saddle", "energy_eV": -0.4, "lengths_Å": {"P112–Ge110": 2.5, "Si113–Ge3": 3.0, "P112–Si113": 2.34}, "angles_deg": {"Si113–P112–Ge110": 90, "P112–Si113–Ge3": 143}, "imaginary_wavenumber_per_cm": 60, "stiff_vibrations_per_cm": [2198, 2243, 2252], "bonded_neighbours_Å": {"Ge3": "Ge15 2.45, Ge14 2.48, Ge17 2.48", "Ge110": "P112 2.50, Ge2 2.60, Ge6 2.61, Ge4 2.63, Ge16 2.76", "P112": "Si117 2.24, Si121 2.24, Si113 2.34, Ge110 2.50", "Si113": "H116 1.48, H114 1.48, H115 1.48, P112 2.34"}, "loewdin_charges_e": {"Ge3": -0.15, "Ge110": 0.02, "P112": -0.12, "Si113": 0.52, "mean of all atoms": 0.03}, "gap_eV": {"r²SCAN+rVV10": 0.55, "HSE06-D3(BJ)": 0.81}, "dipole_e_Å": 0.46}, {"state": "the path's end", "is": "a minimum", "energy_eV": -1.5, "lengths_Å": {"P112–Ge110": 2.34, "Si113–Ge3": 2.38, "P112–Si113": 4.69}, "stiff_vibrations_per_cm": [2195, 2208, 2211], "bonded_neighbours_Å": {"Ge3": "Si113 2.38, Ge14 2.43, Ge15 2.43, Ge17 2.43", "Ge110": "P112 2.34, Ge6 2.60, Ge2 2.60, Ge4 2.63, Ge16 2.88", "P112": "Si121 2.25, Si117 2.25, Ge110 2.34", "Si113": "H114 1.49, H116 1.49, H115 1.49, Ge3 2.38"}, "loewdin_charges_e": {"Ge3": -0.03, "Ge110": 0.11, "P112": -0.19, "Si113": 0.43, "mean of all atoms": 0.03}, "gap_eV": {"r²SCAN+rVV10": 0.53, "HSE06-D3(BJ)": 0.79}, "dipole_e_Å": -0.2}]}, "structures": {"about": "Positions in Å of the reacting groups and the atoms that hold them, with the vacuum along +z. The slab is periodic in its plane, so two bonded atoms may be printed a cell apart. The minima and saddles are r²SCAN+rVV10's.", "the path's start": "Ge2 9.32 0.14 18.04; Ge3 5.77 2.00 18.75; Ge4 12.55 1.99 18.02; Ge6 9.30 3.87 18.01; Ge14 6.86 0.15 17.51; Ge15 3.62 2.01 17.50; Ge16 10.38 2.00 16.80; Ge17 6.84 3.86 17.51; Ge110 10.39 1.99 19.50; P112 10.05 1.34 21.99; Si113 7.83 1.06 22.27; H114 7.40 0.10 21.23; H115 7.57 0.51 23.62; H116 7.20 2.38 22.11; Si117 10.74 2.50 23.79; H118 12.22 2.57 23.73; H119 10.15 3.86 23.69; H120 10.31 1.85 25.05; Si121 10.87 -0.74 22.27; H122 12.34 -0.65 22.11; H123 10.52 -1.23 23.62; H124 10.24 -1.58 21.22", "the saddle": "Ge2 9.33 0.16 18.05; Ge3 5.72 2.00 18.65; Ge4 12.55 2.00 18.01; Ge6 9.32 3.85 18.05; Ge14 6.87 0.13 17.49; Ge15 3.56 2.01 17.48; Ge16 10.39 2.01 16.79; Ge17 6.86 3.87 17.50; Ge110 10.41 2.00 19.54; P112 9.59 1.86 21.90; Si113 7.38 1.92 21.14; H114 7.51 0.61 20.46; H115 6.42 1.91 22.27; H116 7.55 3.24 20.52; Si117 10.24 3.60 23.14; H118 11.71 3.65 23.18; H119 9.69 4.80 22.47; H120 9.69 3.49 24.52; Si121 10.22 -0.10 22.76; H122 11.70 -0.12 22.88; H123 9.60 -0.32 24.09; H124 9.76 -1.12 21.79", "the path's end": "Ge2 9.37 0.19 18.12; Ge3 5.77 2.00 18.23; Ge4 12.47 2.00 18.12; Ge6 9.37 3.82 18.11; Ge14 6.95 0.02 17.46; Ge15 3.47 2.01 17.45; Ge16 10.39 2.00 16.80; Ge17 6.95 3.98 17.45; Ge110 10.36 2.01 19.68; P112 10.33 2.02 22.02; Si113 5.87 2.03 20.62; H114 6.41 0.74 21.11; H115 4.51 2.24 21.19; H116 6.76 3.13 21.06; Si117 11.87 3.66 22.16; H118 13.02 3.44 21.24; H119 11.20 4.94 21.81; H120 12.37 3.73 23.56; Si121 11.78 0.30 22.18; H122 13.00 0.52 21.35; H123 12.18 0.14 23.60; H124 11.08 -0.92 21.71"}, "run_times": ["relaxations with the learned potential PET-MAD and D3(BJ) (111 atoms): 57 s on 8 vCPUs (AMD EPYC).", "search for the step's paths with the learned potential PET-MAD and D3(BJ) (124 atoms): 2,427 s on 16 vCPUs (Intel Xeon).", "r²SCAN+rVV10 relaxation in our DFT code, with the learned potential PET-MAD choosing the steps, 3 runs (111 to 124 atoms): 125 to 540 s each on 16 vCPUs (AMD EPYC).", "r²SCAN+rVV10 single point in our DFT code, with a search for lower electronic states, 6 runs (111 to 124 atoms): 649 to 3,511 s each on 16 vCPUs (AMD EPYC, Intel Xeon).", "r²SCAN+rVV10 relaxation of a molecule in our DFT code, with the learned potential PET-MAD choosing the steps (13 atoms): 33 s on 8 vCPUs (AMD EPYC).", "r²SCAN+rVV10 single point of a molecule in our DFT code, with a search for lower electronic states (13 atoms): 25 s on 8 vCPUs (AMD EPYC).", "r²SCAN+rVV10 search for saddles and their ends in our DFT code, with the learned potential PET-MAD choosing the steps (124 atoms): 4,913 s on 16 vCPUs (Intel Xeon).", "r²SCAN+rVV10 relaxation in our DFT code, with the learned potential PET-MAD choosing the steps (124 atoms): 326 s on 32 vCPUs (AMD EPYC).", "r²SCAN+rVV10 single point in our DFT code, with a search for lower electronic states (124 atoms): 971 s on 32 vCPUs (AMD EPYC).", "rev-vdW-DF2 single point of a molecule in our DFT code, with a search for lower electronic states (13 atoms): 19 s on 8 vCPUs (AMD EPYC).", "RPBE single point of a molecule in our DFT code, with a search for lower electronic states (13 atoms): 13 s on 8 vCPUs (AMD EPYC).", "HSE06-D3(BJ) single point of a molecule in our DFT code, with a search for lower electronic states (13 atoms): 27 s on 8 vCPUs (AMD EPYC).", "rev-vdW-DF2 single point in our DFT code, with a search for lower electronic states (111 atoms): 736 s on 16 vCPUs (Intel Xeon).", "RPBE single point in our DFT code, with a search for lower electronic states (111 atoms): 1,176 s on 16 vCPUs (Intel Xeon).", "HSE06-D3(BJ) single point in our DFT code, with a search for lower electronic states (111 atoms): 895 s on 32 vCPUs (Intel Xeon).", "rev-vdW-DF2 single points on 4 structures in our DFT code, with a search for lower electronic states (124 atoms): 1,297 s on 16 vCPUs (AMD EPYC).", "RPBE single points on 4 structures in our DFT code, with a search for lower electronic states (124 atoms): 1,591 s on 16 vCPUs (AMD EPYC).", "HSE06-D3(BJ) single points on 4 structures in our DFT code, with a search for lower electronic states (124 atoms): 191 s on one H100.", "r²SCAN+rVV10 force constants by finite differences in our DFT code, 5 runs (111 to 124 atoms): 3,139 to 5,847 s each on 16 vCPUs (AMD EPYC, AMD EPYC 9755, Intel Xeon).", "r²SCAN+rVV10 force constants by finite differences in our DFT code (13 atoms): 359 s on 8 vCPUs (AMD EPYC)."]}